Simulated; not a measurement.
{"formula": "CdNpI6", "space_group": "P-31m", "property": "magnetic ground state among collinear orders", "method": {"name": "r²SCAN+rVV10", "program": "dft", "known_error": "On compounds of Ce, Yb and the actinides in our tests, it told rightly whether a magnet has a net moment or is an antiferromagnet in 29 of 41, and gave moments to 30 of 43 that have no magnetic order."}, "notes": ["The moments are spins alone, and a site's is that within a sphere whose radius is about 0.4 of its atom's shortest bond.", "The values with spin–orbit coupling rest on a further run, with no atom moved and the spins started along c. All the others leave it out. A small change in an actinide's spin doesn't show that the coupling matters little.", "A partly filled 5f shell has several states in r²SCAN, and a calculation can end in one that is up to 0.1 eV per atom above the lowest, with another gap and another ranking of the magnetic orders.", "The moments on neptunium are the spins alone, without the orbital moment, which opposes the spin and is usually as large or larger. The real moments on neptunium, and their order, may be quite different, or they may vanish.", "r²SCAN puts the filled 5f levels of neptunium too high and the empty ones too low, so the real gap may be much wider than r²SCAN's, as it was by 1.5 to 2 eV in our tests of three dioxides."], "caution": "Some of these results are doubtful; see the notes after them.", "structure": {"cell": {"a": 7.296, "c": 7.168}, "sites": [["Cd", "1a", 0, 0, 0], ["Np", "1b", 0, 0, 0.5], ["I", "6k", 0.3295, 0, 0.2498]], "relaxed_in": "r²SCAN+rVV10", "starting_structure": "a calculated one from the Alexandria database"}, "values": {"magnetic_order": "antiferromagnetic", "kind_of_order_is_decided_in_this_method": true, "net_moment_μB_per_formula_unit": 0.0, "site_moments_μB": {"Np": [3.15, -3.15], "I": [0.04, -0.04]}, "with_spin_orbit": {"sizes_of_spin_moments_μB": {"Np": 3.0}}, "without_it_on_the_same_k_points": {"sizes_of_spin_moments_μB": {"Np": 3.15}}}, "ground_state": {"method": "r²SCAN+rVV10", "program": "dft", "energy_above_hull_meV_per_atom": 17}, "notes_on_the_results": {"notes": ["By their coarse meshes of k-points, the list's energies can be several meV off.", "The crystal's relaxation began in space group C2/m with 8 atoms in the primitive cell, and ended within 0.03 Å of the higher symmetry of space group P-31m.", "Spins are parallel out to 7.17 Å, and opposed in 2/3 of the Np–Np pairs at 7.30 Å and in 2/3 at 10.23 Å. The spins form alternating (010) layers, 6.3 Å apart. With its spins parallel, the net moment is 3.00 μB per formula unit, which counts the spin outside the spheres too.", "This is the lowest state found from nine collinear starts. The list's distances and energies, per Np, are from rougher runs with fewer k-points, on the structure relaxed from parallel spins. With the two compared states relaxed and with the full k-points, this state lies 1.7 meV per Np below parallel spins. The list leaves out further states, from +162 up."]}}